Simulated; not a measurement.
{"material": "HfSeS on PdS₂", "family": "stacked monolayers of transition-metal dichalcogenides", "design": {"first": "PdS2", "second": "HfSeS"}, "what": "The band offsets of one monolayer on another. The barrier for an electron is the second sheet's conduction edge less the first's, and for a hole the first's valence edge less the second's. Where a sheet's two faces are of different elements, the one named last faces the other sheet. A polar sheet's free structure may be given either way up. No sheet's stability was tested. Structures are Cartesian, in Å.", "method": "Each free sheet is relaxed in r²SCAN+rVV10 within its structure type, after a rough relaxation in PBEsol. Its band edges against the vacuum are HSE06's, with r²SCAN's shift by spin–orbit coupling. A slightly strained common cell, relaxed in r²SCAN+rVV10, adds the dipole that joining makes. It stands for a twisted or incommensurate stack, on which the spacing and binding depend. The sheets' mixing of states and screening of each other are left out, as are excitons, and an alloy is one ordered cell. All is in VASP, without spin polarisation.", "check_against_measurements": {"summary": "Five measured barriers for electrons, all between dichalcogenides of Mo, W or Pt, were missed by 0.07 eV on average, and the difference between two that share a sheet by 0.13 eV, against 0.29 for predicting no change. Three are differences of excitons' energies that neglect their binding, so are probably too small (Baranowski 2017, Catanzaro 2023, Zhao 2024), one is converted from a valence offset (Li 2021, with Goryca 2019's gaps), and the only one from tunnelling spectra was missed by 0.26 eV (Zhang 2025). No polar sheet, no sheet of Zr, Hf or Pd, and no gap or binding energy was checked.", "properties": {"barrier for electrons": {"bar": "missed, with only five measured junctions and four independent changes, where it asks for six of each (their error in a change was 0.13 eV, against 0.29 for predicting none)", "least_change_taken_as_resolved": "0.3 eV"}}, "failed": {"barrier for holes": "an error in a change of 1.12 eV, against a bar of 0.35 and 1.07 for predicting no change, mostly through three doubtful measurements among nine"}}, "caution": "Some of these results are doubtful; see the notes after them.", "first": {"name": "PdS2", "formula": "PdS2", "structure_type": "pentagons, like PdSe₂", "edges_against_the_facing_vacuum_eV": {"r2SCAN": {"valence": -5.717, "conduction": -4.298}, "HSE06": {"valence": -6.219, "conduction": -3.982}, "HSE06_with_spin_orbit_shift": {"valence": -6.212, "conduction": -3.998}}, "edges_in_this_cell's_zone": ["0.41 Å⁻¹ from Γ", "0.81 Å⁻¹ from Γ"], "gap_eV": 2.214, "least_direct_gap_eV": 2.674, "vacuum_rise_from_far_to_facing_side_eV": -0.0, "before_relaxing": {"symbols": ["Pd", "Pd", "S", "S", "S", "S"], "cell": [[5.4168, 0.0, 0.0], [0.0, 5.5388, 0.0], [0.0, 0.0, 15.3176]], "positions": [[0.0, 0.0, 7.6588], [2.7084, 2.7694, 7.6588], [2.112552, -0.636962, 7.0], [-2.112552, 0.636962, 8.3176], [0.595848, 2.132438, 7.0], [-0.595848, -2.132438, 8.3176]]}, "relaxed": {"symbols": ["Pd", "Pd", "S", "S", "S", "S"], "cell": [[5.40475, 0.0, 0.0], [0.0, 5.522563, 0.0], [0.0, 0.0, 15.2937]], "positions": [[0.0, 0.0, 7.64685], [2.702375, 2.761282, 7.64685], [2.150235, 4.914822, 7.0], [3.254515, 0.607741, 8.2937], [0.55214, 2.15354, 7.0], [4.85261, 3.369023, 8.2937]]}}, "second": {"name": "HfSeS", "formula": "HfSeS", "structure_type": "octahedra, like CdI₂", "edges_against_the_facing_vacuum_eV": {"r2SCAN": {"valence": -6.076, "conduction": -4.917}, "HSE06": {"valence": -6.325, "conduction": -4.769}, "HSE06_with_spin_orbit_shift": {"valence": -6.178, "conduction": -4.767}}, "edges_in_this_cell's_zone": ["Γ", "M"], "gap_eV": 1.411, "least_direct_gap_eV": 2.289, "vacuum_rise_from_far_to_facing_side_eV": -0.069, "before_relaxing": {"symbols": ["S", "Hf", "Se"], "cell": [[3.6465, 0.0, 0.0], [-1.82325, 3.157962, 0.0], [0.0, 0.0, 17.129279]], "positions": [[-0.0, 2.105308, 7.0], [0.0, 0.0, 8.438812], [1.82325, 1.052654, 10.129279]]}, "relaxed": {"symbols": ["S", "Hf", "Se"], "cell": [[3.689182, 0.0, 0.0], [-1.844591, 3.194925, 0.0], [0.0, 0.0, 16.992775]], "positions": [[-0.0, 2.12995, 7.0], [-0.0, 0.0, 8.385896], [1.844591, 1.064975, 9.992775]]}}, "alignment": "type I, with both carriers lowest in HfSeS", "barriers_from_first_into_second_eV": {"electron": -0.711, "hole": -0.093}, "stack": {"principal_strains": [[0.001, -0.0074], [0.0075, -0.001]], "spacing_A": 3.201, "rigid_binding_meV_per_A2": 14.42, "rise_of_second_sheet_by_the_dipole_eV": 0.058, "before_relaxing": {"symbols": ["Pd", "Pd", "S", "S", "S", "S", "Pd", "Pd", "S", "S", "S", "S", "Pd", "Pd", "S", "S", "S", "S", "Pd", "Pd", "S", "S", "S", "S", "Pd", "Pd", "S", "S", "S", "S", "Pd", "Pd", "S", "S", "S", "S", "S", "Hf", "Se", "S", "Hf", "Se", "S", "Hf", "Se", "S", "Hf", "Se", "S", "Hf", "Se", "S", "Hf", "Se", "S", "Hf", "Se", "S", "Hf", "Se", "S", "Hf", "Se", "S", "Hf", "Se", "S", "Hf", "Se", "S", "Hf", "Se", "S", "Hf", "Se", "S", "Hf", "Se", "S", "Hf", "Se"], "cell": [[11.056342, 0.0, 0.0], [-5.528171, 16.094883, 0.0], [0.0, 0.0, 21.688475]], "positions": [[0.0, 10.729922, 7.64685], [2.764086, 8.047442, 7.64685], [4.919813, 8.595517, 7.0], [0.608358, 7.499366, 8.2937], [2.155727, 10.181847, 7.0], [3.372444, 5.913036, 8.2937], [5.528171, 10.729922, 7.64685], [-2.764085, 8.047442, 7.64685], [-0.608358, 8.595517, 7.0], [6.136529, 7.499366, 8.2937], [-3.372444, 10.181847, 7.0], [8.900615, 5.913036, 8.2937], [0.0, 5.364961, 7.64685], [2.764086, 2.682481, 7.64685], [4.919813, 3.230556, 7.0], [0.608358, 2.134405, 8.2937], [2.155727, 4.816886, 7.0], [3.372444, 0.548075, 8.2937], [5.528171, 5.364961, 7.64685], [8.292257, 2.682481, 7.64685], [-0.608358, 3.230556, 7.0], [6.136529, 2.134405, 8.2937], [7.683898, 4.816886, 7.0], [8.900615, 0.548075, 8.2937], [0.0, 0.0, 7.64685], [-2.764085, 13.412403, 7.64685], [-0.608358, 13.960478, 7.0], [6.136529, 12.864328, 8.2937], [-3.372444, 15.546808, 7.0], [-2.155727, 11.277998, 8.2937], [5.528171, 0.0, 7.64685], [2.764086, 13.412403, 7.64685], [4.919813, 13.960478, 7.0], [0.608358, 12.864328, 8.2937], [2.155727, 15.546808, 7.0], [3.372444, 11.277998, 8.2937], [3.995447, 10.899922, 11.6957], [3.995447, 13.045907, 13.081596], [2.152724, 11.972915, 14.688475], [5.838171, 7.680946, 11.6957], [5.838171, 9.82693, 13.081596], [3.995447, 8.753938, 14.688475], [7.680894, 4.461969, 11.6957], [7.680894, 6.607953, 13.081596], [5.838171, 5.534961, 14.688475], [9.523618, 1.242992, 11.6957], [9.523618, 3.388977, 13.081596], [7.680894, 2.315984, 14.688475], [0.31, 10.899922, 11.6957], [0.31, 13.045907, 13.081596], [-1.532724, 11.972915, 14.688475], [2.152724, 7.680946, 11.6957], [2.152724, 9.82693, 13.081596], [0.31, 8.753938, 14.688475], [3.995447, 4.461969, 11.6957], [3.995447, 6.607953, 13.081596], [2.152724, 5.534961, 14.688475], [5.838171, 1.242992, 11.6957], [5.838171, 3.388977, 13.081596], [3.995447, 2.315984, 14.688475], [2.152724, 14.118899, 11.6957], [7.680894, 0.17, 13.081596], [0.31, 15.191891, 14.688475], [-3.375447, 10.899922, 11.6957], [-3.375447, 13.045907, 13.081596], [5.838171, 11.972915, 14.688475], [-1.532724, 7.680946, 11.6957], [-1.532724, 9.82693, 13.081596], [7.680894, 8.753938, 14.688475], [0.31, 4.461969, 11.6957], [0.31, 6.607953, 13.081596], [-1.532724, 5.534961, 14.688475], [2.152724, 1.242992, 11.6957], [2.152724, 3.388977, 13.081596], [0.31, 2.315984, 14.688475], [-1.532724, 14.118899, 11.6957], [3.995447, 0.17, 13.081596], [-3.375447, 15.191891, 14.688475], [5.838171, 14.118899, 11.6957], [0.31, 0.17, 13.081596], [3.995447, 15.191891, 14.688475]]}, "relaxed": {"symbols": ["Pd", "Pd", "S", "S", "S", "S", "Pd", "Pd", "S", "S", "S", "S", "Pd", "Pd", "S", "S", "S", "S", "Pd", "Pd", "S", "S", "S", "S", "Pd", "Pd", "S", "S", "S", "S", "Pd", "Pd", "S", "S", "S", "S", "S", "Hf", "Se", "S", "Hf", "Se", "S", "Hf", "Se", "S", "Hf", "Se", "S", "Hf", "Se", "S", "Hf", "Se", "S", "Hf", "Se", "S", "Hf", "Se", "S", "Hf", "Se", "S", "Hf", "Se", "S", "Hf", "Se", "S", "Hf", "Se", "S", "Hf", "Se", "S", "Hf", "Se", "S", "Hf", "Se"], "cell": [[11.056342, 0.0, 0.0], [-5.528171, 16.094883, 0.0], [0.0, 0.0, 21.507609]], "positions": [[0.003166, 10.727102, 7.676458], [2.764944, 8.050481, 7.67957], [4.914628, 8.591725, 7.000275], [0.603999, 7.511371, 8.328285], [2.151297, 10.186962, 7.0], [3.368375, 5.908516, 8.324105], [5.528653, 10.724979, 7.677832], [-2.758937, 8.050295, 7.67831], [-0.606993, 8.587538, 7.011517], [6.138228, 7.504897, 8.293286], [-3.371003, 10.187733, 7.016641], [8.89962, 5.905835, 8.330912], [0.001233, 5.362394, 7.687067], [2.765602, 2.683778, 7.685377], [4.915912, 3.227677, 7.004882], [0.605989, 2.143531, 8.339656], [2.153314, 4.821931, 7.01656], [3.377995, 0.537124, 8.323802], [5.528323, 5.361696, 7.67776], [8.294548, 2.683772, 7.683203], [-0.605955, 3.221852, 7.019431], [6.133267, 2.14963, 8.314041], [7.686945, 4.821148, 7.018418], [8.890231, 0.531195, 8.32346], [0.001713, -0.002831, 7.689178], [-2.761515, 13.414243, 7.681679], [-0.608339, 13.954773, 7.014777], [6.136278, 12.862484, 8.318596], [-3.372867, 15.552512, 7.0185], [-2.148528, 11.272966, 8.316175], [5.531873, -0.001469, 7.676799], [2.763411, 13.415277, 7.680653], [4.919547, 13.953847, 7.016353], [0.60323, 12.873177, 8.328005], [2.154852, 15.551404, 7.00263], [3.362395, 11.269236, 8.307814], [4.001922, 10.904959, 11.539413], [3.997923, 13.04783, 12.905077], [2.149029, 11.971805, 14.498994], [5.835277, 7.685248, 11.546383], [5.838745, 9.826402, 12.910117], [3.991806, 8.750173, 14.507609], [7.67744, 4.465472, 11.513828], [7.68109, 6.605094, 12.903053], [5.839728, 5.527269, 14.505094], [9.528445, 1.254945, 11.530774], [9.524645, 3.390543, 12.898459], [7.682771, 2.313277, 14.500908], [0.312736, 10.900322, 11.509196], [0.31076, 13.044922, 12.891528], [-1.529917, 11.970514, 14.496573], [2.159523, 7.686611, 11.521351], [2.154065, 9.825496, 12.904232], [0.308566, 8.749963, 14.498989], [3.998919, 4.462187, 11.520511], [3.995927, 6.604911, 12.907805], [2.149589, 5.53165, 14.501605], [5.838193, 1.238311, 11.533335], [5.83885, 3.388141, 12.902162], [3.994113, 2.311239, 14.500543], [2.159967, 14.126877, 11.511385], [7.682169, 0.166008, 12.904791], [0.309901, 15.182913, 14.501098], [-3.38356, 10.905451, 11.526728], [-3.377503, 13.045921, 12.901364], [5.839659, 11.973725, 14.507502], [-1.53546, 7.687115, 11.512129], [-1.53363, 9.825268, 12.898713], [7.686413, 8.750226, 14.504465], [0.311607, 4.470049, 11.504676], [0.3105, 6.605711, 12.895645], [-1.530499, 5.533198, 14.500637], [2.147896, 1.250805, 11.528337], [2.152194, 3.388803, 12.899352], [0.309478, 2.318159, 14.504729], [-1.535773, 14.123069, 11.506303], [3.994443, 0.164594, 12.903004], [-3.373229, 15.188089, 14.504127], [5.836096, 14.131517, 11.528062], [0.310181, 0.17178, 12.905101], [3.994068, 15.190224, 14.506586]]}}, "notes_on_the_results": {"warnings": ["One barrier is too near zero for this method to settle the type of alignment."]}, "run_times": ["r²SCAN+rVV10 relaxation of a free sheet in VASP, on 6×6 k-points (6 atoms): 737 s on 16 vCPUs (Intel Xeon).", "r²SCAN and HSE06 bands of a free sheet in VASP, on 10×8 k-points (6 atoms): 448 s on 16 vCPUs (Intel Xeon).", "r²SCAN bands of a free sheet with spin–orbit coupling in VASP, on 20×16 k-points (6 atoms): 824 s on 16 vCPUs (Intel Xeon).", "r²SCAN+rVV10 relaxation of a free sheet in VASP, on 9×9 k-points (3 atoms): 1,118 s on 16 vCPUs (AMD EPYC).", "r²SCAN and HSE06 bands of a free sheet in VASP, on 12×12 k-points (3 atoms): 145 s on 16 vCPUs (Intel Xeon).", "r²SCAN bands of a free sheet with spin–orbit coupling in VASP, on 24×24 k-points (3 atoms): 318 s on 16 vCPUs (Intel Xeon).", "r²SCAN+rVV10 search for the stack's spacing in VASP, on 2×2 k-points (81 atoms): 2,610 s on 60 vCPUs (AMD EPYC).", "r²SCAN+rVV10 relaxation of the stack in VASP, on 2×2 k-points (81 atoms): 1,638 s on 60 vCPUs (AMD EPYC).", "r²SCAN+rVV10 energy and dipole of the stack in VASP, on 2×2 k-points (81 atoms): 2,263 s on 60 vCPUs (AMD EPYC).", "r²SCAN+rVV10 energy and dipole of the stack's lower sheet in VASP, on 2×2 k-points (36 atoms): 270 s on 60 vCPUs (Intel Xeon).", "r²SCAN+rVV10 energy and dipole of the stack's upper sheet in VASP, on 2×2 k-points (45 atoms): 658 s on 60 vCPUs (AMD EPYC)."]}